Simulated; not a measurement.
{"formula": "Li5MoO5", "space_group": "C2/m", "property": "refractive index and optical absorption", "method": {"name": "r²SCAN+U by independent particles, moved to HSE06's gap, without excitons, local fields, phonons or spin–orbit coupling", "program": "dft", "known_error": "We have no test on magnets, and in our tests on 54 other crystals with direct gaps over 1.2 eV, it missed the refractive index measured below the gap by 3% on average."}, "notes": ["In a magnet one shift for all transitions is crude, and those within an ion's own shell, which colour many such crystals, are missing.", "The onsets share the error of HSE06's gap. In our one test on a magnet of a 4d or 5d metal HSE06's gap was about 2 eV wider than the measured one, and in 44 magnetic insulators of 3d metals it missed by 0.7 eV on average.", "The remaining notes are on the crystal's structure and ground state.", "The gap in r²SCAN+U may be too narrow, but a U on Mo or W can also open a gap in a crystal that is really a metal.", "r²SCAN+U can choose the wrong magnetic order, or give one to a crystal that really has none.", "A U can give moments to a compound with one d electron that really has none, as it does the metal SrVO₃, and VO₂, whose ions really pair."], "caution": "Some of these results are doubtful; see the notes after them.", "values": {"refractive_index_at_long_wavelengths": 2.05, "electronic_permittivity": 4.19, "refractive_index_at_589_nm": 2.13, "refractive_index_at_589_nm_by_polarisation": {"at 26° from a": 1.99, "at 22° from b": 2.18, "at 50° from c": 2.21}, "birefringence_at_long_wavelengths": 0.149, "birefringence_at_589_nm": 0.214, "abbe_number": null, "onset_of_direct_absorption_at_1_per_μm_eV": 1.95, "onset_above_band_gap_eV": 0.47, "onset_of_direct_absorption_at_10_per_μm_eV": 3.27, "direct_absorption_at_589_nm_per_μm": 1.8, "efficiency_of_an_ideal_solar_cell_0.5_μm_thick_by_direct_absorption_percent": 13.6}, "structure": {"cell": {"a": 9.67, "b": 4.002, "c": 5.769, "beta": 110.9}, "sites": [["Li", "2a", 0, 0, 0], ["Li", "4i", 0.2892, 0, 0.1659], ["Li", "4i", 0.3148, 0, 0.6341], ["Mo", "2c", 0, 0, 0.5], ["O", "2d", 0, 0.5, 0.5], ["O", "4i", 0.1455, 0, 0.3217], ["O", "4i", 0.1575, 0, 0.8127]], "relaxed_in": "r²SCAN+U (U = 2.7 eV on Mo)", "starting_structure": "a calculated one from the Alexandria database"}, "ground_state": {"method": "r²SCAN+U", "program": "dft", "energy_above_hull_meV_per_atom": 7, "magnetic_order": "antiferromagnetic"}, "notes_on_the_results": {"notes": ["Every transition is moved up by 0.34 eV, which makes the least direct gap 1.67 eV, as in HSE06. The band gap in HSE06 is 1.49 eV, and without phonons nothing is absorbed between the two.", "The transition across r²SCAN+U's least direct gap is forbidden or nearly so: its Kane energy 2|p|²/m is under 0.01 eV. The first transition at that point whose mean Kane energy is 1 eV or more lies 2.41 eV higher.", "Some polarisation reaches 1 per μm at 1.71 eV, and at 2.04 eV all of them do, a spread of 0.33 eV. The first polarisation lies at 10° from a and the last at 10° from b, 81° apart. In between, the strongest absorption falls back to 1.3 per μm, at 1.91 eV.", "Up to 9 eV, the mean ε₂, smoothed by 0.1 eV, has 5 peaks, of which the lowest in energy and the most prominent are 0.27 at 2.1 eV, 2.3 at 3.4 eV, 4.6 at 4.8 eV and 4.6 at 8.6 eV.", "Light of 589 nm lies above the direct gap, so the index there is the real part of a complex one, which we haven't tested and which can change fast with the wavelength. The mean index rises by 0.0429 from 656 to 486 nm, for an Abbe number of 26.3, which doesn't count, since the crystal absorbs at or near those wavelengths.", "Sunlight (AM1.5G) offers 29.5 mA/cm² above the band gap of 1.49 eV, of which a film 500 nm thick on a mirror, with no reflection at its front, absorbs 12.7 by direct transitions. With only the radiative loss of a perfect absorber with that gap, a film's efficiency would be 13.6%.", "HSE06 can hold up moments and open a false gap in a compound of a 4d or 5d metal that is really a metal, as many ruthenates and molybdates are.", "The remaining notes are on the crystal's structure and ground state.", "Against the structure on which the magnetic orders were first compared, the lowest one's relaxation strains the crystal by up to 2.1% and shifts atoms by up to 0.06 Å."]}, "run_times": {"this_property": ["HSE06 single point with band energies, 2 runs (22 atoms, 48 k-points, bands at 6 k-points, spin-polarised): 27 to 28 s each on 16 vCPUs (AMD EPYC).", "PBEsol+U single point, 2 runs (22 atoms, 12 k-points, spin-polarised): 4 to 8 s each on 4 vCPUs.", "PBEsol+U search for the lowest filling of the orbitals (22 atoms, 12 k-points, spin-polarised, light settings): 34 s on 4 vCPUs (Intel Xeon).", "r²SCAN+U single point with independent-particle optics (22 atoms, 210 k-points, 122 bands, k·p interpolation between the k-points, spin-polarised): 2.6 min on 16 vCPUs (Intel Xeon).", "r²SCAN+U single point with independent-particle optics (22 atoms, 210 k-points, 1 k-point for the optics, 37 empty bands, spin-polarised): 71 s on 16 vCPUs (Intel Xeon).", "Together these used 78 vCPU-minutes."]}}